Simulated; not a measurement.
{"formula": "Na2SO4", "space_group": "Pnma", "property": "orbital make-up of the electronic states", "method": {"name": "r²SCAN, with Löwdin's projections of the states", "program": "our DFT code", "known_error": "In our tests on 61 crystals, our DFT code and VASP agreed within 0.05 eV on a centre and 1 point on a share nine times in ten, but another choice of orbitals often changes a share by 10 to 60% of itself, and typically moves a centre by 0.1 eV, or by 0.3 for an early metal's d and 0.7 for a metal's p."}, "notes": ["Our DFT code projects the states on free atoms' orbitals, made orthogonal by Löwdin's method, and our own script averages over energy, so counts and shares are approximate.", "A shell's centre is the mean energy of the middle 80% of its filled states, over all its element's atoms, and its marks are the means around their 10% and 90% points. Its count includes its share of the bonds, so a formally empty shell has one too.", "What a shell has below the lowest energy that is counted, as in the 2s bands of N, O and F, is left out, so its count can be short.", "Energies are from the valence-band top, and states are counted down to −12 eV. A shell may have gaps between its marks, so its centre is a mean and needn't be a level. Weight in a distant band can pull a mark far out, and the centre too.", "The shares of the highest filled and the lowest empty state are means over any states that are degenerate with them. Those within 0.3 eV can differ, since a flatter band nearby can outweigh that state.", "The remaining notes are on the crystal's structure and ground state.", "A real form can lie above another if it is made at high pressure or temperature. DFT can also misrank two forms, as r²SCAN puts rutile above anatase, and hcp Co above bcc.", "The gap in r²SCAN is typically 20 to 30% too narrow, by our tests."], "caution": "Some of these results are doubtful; see the notes after them.", "values": {"filled_shells": {"S 3p": {"electrons_per_atom": 1.2, "centre_eV": -5.89, "lower_mark_eV": -6.1, "upper_mark_eV": -4.4}, "O 2p": {"electrons_per_atom": 5.0, "centre_eV": -2.55, "lower_mark_eV": -6.3, "upper_mark_eV": -0.2}}, "shares_within_0.3_eV_of_the_valence_band_top_percent": {"O 2p": 99, "the rest": 1}, "shares_within_0.3_eV_of_the_conduction_band_bottom_percent": {"O 2p": 3, "the rest": 97}, "shares_of_the_highest_filled_state_percent": {"O 2p": 99, "the rest": 1}, "shares_of_the_lowest_empty_state_percent": {"O 2p": 1, "the rest": 99}}, "structure": {"cell": {"a": 9.481, "b": 6.976, "c": 5.217}, "sites": [["Na", "4a", 0, 0, 0], ["Na", "4c", 0.1436, 0.25, 0.4823], ["S", "4c", 0.3207, 0.25, 0.9892], ["O", "4c", 0.1639, 0.25, 0.9685], ["O", "4c", 0.3641, 0.25, 0.2631], ["O", "8d", 0.1231, 0.5773, 0.3616]], "relaxed_in": "r²SCAN", "starting_structure": "a calculated one from the Materials Project"}, "ground_state": {"method": "r²SCAN", "program": "our DFT code", "energy_above_hull_meV_per_atom": 6, "magnetic_order": "none"}, "notes_on_the_results": {"notes": ["The rest of the states lies in shells that aren't named, such as most elements' outer s, or in no orbital, as between the atoms. At the conduction-band bottom it is so large that the named shells are a poor description. Most metals' empty p shells aren't projected on, so their neighbours' counts and shares take in part of that weight.", "The remaining notes are on the crystal's structure and ground state.", "The crystal lies 6 meV per atom above another structure of this formula, a measured one (COD 9004092) in space group Fddd."]}, "run_times": {"this_property": ["Our DFT code, r²SCAN single point with density of states (28 atoms, 60 k-points, 528-point k-mesh for the density of states): 29 s on 16 vCPUs (AMD EPYC)."]}}